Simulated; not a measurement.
{"material": "amorphous SiO₂/largely crystalline HfO₂ with an oxide layer of Ge, at 10.9×10¹⁴ cations/cm²", "family": "thinner and thicker dipole layers between amorphous silica and largely crystalline hafnia", "design": {"dopant": "Ge", "codopant": null, "share": 50, "cations": 12}, "added_cations_1e14_per_cm2": {"Ge": 10.88}, "method": "Learned potentials made this structure. NEP89 quenched the two films, and PET-MAD relaxed them, and then, with every mass set to 25 u, melted the middle of the stack at 5000 K, held it at 3200 K for 4.5 ps, cooled it to 1400 K in 9 ps and then to 100 K, and relaxed it. r²SCAN at 500 eV (PAW, Γ point, dipole correction) then relaxed it for up to 12 steps, towards 0.12 eV/Å. Atoms tagged 0 stayed where the potentials put them, and those tagged 2 moved as one body. The undoped stacks' and crystalline oxides' values were calculated beforehand in the DFT code, with the same PAW files. A threshold shift is the vacuum step of a blank, which is the same stack with a layer of HfO₂, less this stack's. The blank's layer has as many cations as this one. What HSE06 adds to the blank is taken from a blank with eight. No cell was tested for whether bonds still join the silica to the hafnia.", "check_against_measurements": "At this dose the method failed its check. With La, Al and Y, mean shifts from the blank were 0.37 V off, where predicting no shift gives 0.29, though the three came out in the measured order. From the stack with no layer, which wasn't the check's zero, they were 0.20 V off. The measured values were interpolated or scaled from other doses, and the other elements and quantities are unchecked at this one. No measured shift was compared for Ge.", "limits": "There is no silicon channel, gate metal or fixed charge, and the layer was put at the interface by hand. The potentials have no explicit long-range electrostatics. PET-MAD's energies favour large dipoles more than r²SCAN's do, so it probably exaggerates differences between layers. The slab's free faces can set its gap. The melt's height is fixed by an assumed volume for each oxide, which the added thickness mostly repeats.", "note": "This is one small glass. Its step scatters from glass to glass by 0.6 to 1.2 V, depending on the layer, so only the mean of many is a prediction. A state's shares are as the DFT code divides it among the atoms, and another division would give other shares.", "zero_of_the_shifts": "The blank only adds HfO₂ to HfO₂, which should shift nothing, yet its vacuum step lies 0.41 ± 0.05 V from that of the stack with no layer, for an unknown cause. So the zero of these shifts is unsure by about that much, and those from the blank were mostly more negative than the measured ones. This layer's mean shift is negative from the blank and positive from the stack with no layer, so the calculation doesn't show which way it moves a threshold.", "threshold_shift_of_all_cells_V": {"mean": -0.323, "standard_error": 0.074, "cells": 127, "mean_from_the_stack_with_no_layer": 0.088}, "r2SCAN": {"vacuum_step_hafnia_less_silica_eV": -2.451, "slab_gap_eV": 3.167, "highest_filled_state_shares": {"Si": 0.04, "O": 0.96, "Hf": 0.0, "Ge": 0.01}, "lowest_empty_state_shares": {"Si": 0.02, "O": 0.56, "Hf": 0.11, "Ge": 0.31}, "threshold_shift_V": 0.827, "largest_force_left_eV_per_angstrom": 0.403, "dopants": {"Ge": {"effective_coordination_number": 4.41, "oxygen_bond_angstrom": 1.798, "share_of_its_oxygens_on_Si": 0.34, "share_of_its_oxygens_on_Hf": 0.59}}, "Si_O_Si_bridges": 40, "oxygens_on_one_Si": 16, "O_O_bonds": 0}, "structure_from_the_learned_potentials": {"cell_angstrom": [10.5, 10.5, 30.0], "elements": "Si Si O O O O Si Si O Si Si Si O O Si O O O O O Si Si Si O Si Si O O Si Si O Si O O O O O Si Si O O O O O O O O O O O Si O Si O O O Si O O O Si O O O O O O O O Si Si O O O O O Hf Hf Hf O O O Hf O O O O O Hf O Hf O Hf O O O O Hf O O Hf O Hf Hf Hf O O Hf Hf O Hf O O O O O Hf O O O O O Hf Hf Hf O Hf O Hf O O O O O O Hf O O O O O Hf O Hf O Ge O Ge O O Ge Ge O O O Ge O Ge Ge O O O Ge O O O O O O Ge O O O Ge Ge O O O O Ge", "tags": "111011101000100000101010100111110001000011100110010010100101111001100101112111111212122221212121122212221112112222121112212121122211112222221121111111111111111111111111111111111111", "positions_angstrom": [[1.983, 2.071, 11.372], [8.168, 0.984, 9.047], [1.86, 5.619, 9.307], [2.651, 1.291, 7.095], [9.884, 7.579, 11.092], [7.499, 8.118, 10.172], [4.637, 9.212, 12.532], [8.625, 1.405, 5.985], [7.812, 9.15, 15.541], [2.862, 2.906, 7.025], [1.826, 6.92, 8.378], [10.411, 3.842, 5.936], [3.37, 9.52, 13.547], [6.499, 3.457, 7.258], [7.624, 4.631, 7.303], [4.256, 3.054, 6.104], [7.015, 5.874, 6.479], [8.949, 10.359, 5.563], [7.885, 6.417, 12.376], [7.37, 8.236, 5.437], [8.38, 7.773, 11.544], [3.783, 0.12, 7.132], [2.88, 4.538, 9.864], [3.461, 9.398, 6.101], [7.439, 9.664, 13.978], [7.291, 8.768, 8.643], [8.755, 1.414, 7.628], [7.967, 3.824, 13.547], [7.914, 4.809, 12.212], [7.785, 3.898, 10.096], [2.75, 1.19, 10.257], [3.191, 5.226, 15.083], [2.096, 7.242, 5.232], [6.136, 8.044, 7.753], [7.091, 1.838, 5.499], [3.349, 5.954, 13.662], [9.135, 4.276, 6.848], [0.604, 6.722, 5.719], [6.324, 7.329, 6.29], [3.176, 3.6, 8.484], [0.384, 1.973, 11.522], [2.228, 3.586, 10.974], [7.603, 2.358, 9.683], [7.843, 4.937, 8.866], [9.776, 2.42, 5.353], [5.897, 9.557, 13.554], [1.238, 8.15, 9.224], [1.421, 3.504, 6.518], [3.222, 7.095, 7.555], [9.031, 4.28, 11.114], [3.409, 7.758, 6.077], [8.639, 8.682, 7.684], [4.753, 2.612, 14.679], [4.869, 7.239, 5.568], [4.807, 10.181, 11.21], [10.0, 7.893, 5.454], [8.78, 8.806, 6.036], [2.647, 1.764, 12.836], [7.026, 10.352, 8.891], [6.663, 4.284, 11.251], [3.375, 6.5, 12.105], [9.76, 4.344, 17.703], [3.832, 5.462, 10.886], [5.224, 0.85, 6.908], [3.758, 9.966, 8.593], [6.15, 0.681, 16.721], [3.556, 3.68, 14.7], [0.204, 5.249, 5.099], [0.657, 6.54, 7.336], [3.492, 10.246, 10.179], [5.748, 2.313, 6.386], [9.369, 0.294, 9.874], [0.531, 1.946, 18.524], [4.385, 10.079, 18.773], [8.051, 2.44, 24.896], [6.459, 2.659, 21.336], [5.797, 2.658, 17.654], [5.013, 4.242, 20.744], [5.156, 7.644, 20.714], [9.744, 0.616, 16.64], [1.697, 5.282, 15.782], [2.801, 5.945, 24.89], [10.432, 7.652, 20.462], [10.492, 2.443, 24.839], [6.18, 1.366, 19.291], [8.053, 5.939, 24.891], [2.794, 9.444, 24.893], [10.446, 7.696, 22.882], [9.197, 7.692, 24.469], [9.278, 7.094, 18.624], [6.61, 9.44, 23.368], [0.838, 2.438, 21.151], [9.198, 0.689, 24.471], [8.635, 0.851, 20.157], [7.724, 4.187, 23.079], [9.12, 9.125, 20.889], [8.061, 2.073, 17.517], [3.944, 0.691, 24.469], [5.196, 0.69, 22.884], [7.726, 0.688, 23.083], [2.429, 2.641, 19.237], [5.197, 7.689, 22.882], [3.944, 7.693, 24.466], [3.947, 4.192, 24.47], [10.349, 4.262, 20.823], [3.808, 9.142, 20.939], [3.896, 2.48, 20.77], [1.361, 5.945, 23.363], [0.192, 0.447, 20.545], [6.396, 5.799, 21.102], [6.611, 5.939, 23.368], [7.725, 7.691, 23.081], [5.196, 4.19, 22.886], [10.448, 0.691, 22.883], [1.193, 9.262, 21.258], [10.493, 5.944, 24.836], [8.774, 7.581, 16.746], [0.42, 9.574, 19.021], [7.943, 9.558, 18.082], [2.474, 7.695, 23.074], [2.476, 0.694, 23.077], [6.348, 9.742, 21.042], [6.61, 2.437, 23.369], [4.329, 10.326, 16.825], [1.358, 9.444, 23.364], [1.149, 5.952, 21.268], [4.645, 0.549, 20.665], [10.489, 9.444, 24.838], [1.361, 2.443, 23.366], [2.799, 2.444, 24.894], [1.276, 4.42, 19.404], [2.285, 9.946, 17.213], [9.172, 5.993, 20.812], [4.878, 8.517, 16.39], [5.235, 9.44, 24.836], [9.198, 4.188, 24.466], [5.241, 2.44, 24.842], [5.243, 5.944, 24.842], [8.046, 9.44, 24.901], [2.475, 4.193, 23.079], [3.825, 6.028, 21.094], [7.712, 5.85, 19.396], [10.447, 4.189, 22.88], [2.444, 9.253, 19.29], [5.662, 2.244, 13.368], [7.435, 2.144, 13.355], [4.473, 7.176, 18.808], [2.476, 5.753, 19.903], [3.606, 4.471, 19.212], [10.477, 8.495, 16.33], [7.736, 9.47, 19.878], [0.021, 4.802, 16.106], [10.415, 3.066, 15.689], [6.882, 6.579, 17.359], [6.999, 7.77, 19.777], [0.688, 10.038, 16.412], [5.807, 3.154, 15.775], [7.566, 2.223, 20.05], [9.842, 2.525, 17.316], [4.248, 5.784, 16.225], [8.612, 3.629, 19.984], [2.619, 9.19, 10.965], [9.843, 0.591, 11.516], [8.244, 8.939, 12.767], [0.387, 9.795, 12.006], [6.277, 4.162, 18.991], [4.562, 7.643, 12.169], [3.944, 1.169, 15.12], [2.369, 0.686, 19.984], [5.137, 6.975, 17.174], [8.268, 1.254, 12.103], [3.877, 2.118, 17.83], [1.769, 7.269, 19.274], [1.033, 8.313, 11.012], [7.904, 0.288, 16.724], [1.176, 0.283, 14.884], [7.77, 0.768, 14.519], [1.851, 6.995, 11.902], [9.423, 6.072, 15.658], [2.634, 0.505, 13.995]]}, "structure_after_r2SCAN": {"cell_angstrom": [10.5, 10.5, 30.0], "elements": "Si Si O O O O Si Si O Si Si Si O O Si O O O O O Si Si Si O Si Si O O Si Si O Si O O O O O Si Si O O O O O O O O O O O Si O Si O O O Si O O O Si O O O O O O O O Si Si O O O O O Hf Hf Hf O O O Hf O O O O O Hf O Hf O Hf O O O O Hf O O Hf O Hf Hf Hf O O Hf Hf O Hf O O O O O Hf O O O O O Hf Hf Hf O Hf O Hf O O O O O O Hf O O O O O Hf O Hf O Ge O Ge O O Ge Ge O O O Ge O Ge Ge O O O Ge O O O O O O Ge O O O Ge Ge O O O O Ge", "tags": "111011101000100000101010100111110001000011100110010010100101111001100101112111111212122221212121122212221112112222121112212121122211112222221121111111111111111111111111111111111111", "positions_angstrom": [[2.156, 2.078, 11.247], [8.2, 0.949, 9.038], [1.827, 5.616, 9.318], [2.651, 1.291, 7.095], [10.036, 7.509, 10.974], [7.558, 8.004, 10.08], [4.787, 9.111, 12.45], [8.625, 1.405, 5.985], [8.136, 8.885, 15.131], [2.862, 2.906, 7.025], [1.826, 6.92, 8.378], [10.411, 3.842, 5.936], [3.542, 9.325, 13.542], [6.499, 3.457, 7.258], [7.624, 4.631, 7.303], [4.256, 3.054, 6.104], [7.015, 5.874, 6.479], [8.949, 10.359, 5.563], [8.07, 6.39, 12.326], [7.37, 8.236, 5.437], [8.519, 7.689, 11.373], [3.783, 0.12, 7.132], [2.906, 4.556, 9.814], [3.461, 9.398, 6.101], [7.631, 9.573, 13.708], [7.291, 8.768, 8.643], [8.755, 1.414, 7.628], [8.155, 3.776, 13.497], [8.081, 4.779, 12.175], [7.856, 3.875, 10.07], [3.128, 1.324, 10.211], [3.432, 4.917, 14.777], [2.096, 7.242, 5.232], [6.136, 8.044, 7.753], [7.091, 1.838, 5.499], [3.527, 5.785, 13.446], [9.135, 4.276, 6.848], [0.604, 6.722, 5.719], [6.324, 7.329, 6.29], [3.176, 3.6, 8.484], [0.573, 1.891, 11.068], [2.384, 3.639, 11.036], [7.664, 2.331, 9.689], [7.843, 4.937, 8.866], [9.776, 2.42, 5.353], [6.04, 9.462, 13.486], [1.37, 8.208, 9.211], [1.421, 3.504, 6.518], [3.222, 7.095, 7.555], [9.15, 4.249, 11.039], [3.409, 7.758, 6.077], [8.639, 8.682, 7.684], [5.022, 2.36, 14.287], [4.869, 7.239, 5.568], [4.96, 10.102, 11.163], [10.0, 7.893, 5.454], [8.78, 8.806, 6.036], [2.58, 1.613, 12.756], [7.026, 10.352, 8.891], [6.787, 4.286, 11.266], [3.53, 6.455, 11.953], [9.973, 3.982, 17.36], [3.96, 5.497, 10.682], [5.224, 0.85, 6.908], [3.758, 9.966, 8.593], [6.49, 0.293, 16.276], [3.83, 3.42, 14.294], [0.204, 5.249, 5.099], [0.657, 6.54, 7.336], [3.634, 10.284, 10.166], [5.748, 2.313, 6.386], [9.4, 0.148, 9.777], [0.86, 1.561, 18.122], [4.863, 9.542, 18.134], [8.573, 1.874, 24.286], [6.969, 2.098, 20.734], [6.036, 2.174, 17.187], [5.534, 3.686, 20.189], [5.69, 7.104, 20.144], [9.979, 0.261, 16.33], [1.97, 4.893, 15.532], [3.323, 5.379, 24.28], [10.932, 7.024, 19.901], [11.014, 1.877, 24.229], [6.533, 0.817, 18.761], [8.575, 5.373, 24.281], [3.316, 8.878, 24.284], [10.968, 7.13, 22.272], [9.719, 7.126, 23.859], [9.777, 6.656, 18.071], [7.132, 8.874, 22.759], [1.386, 1.889, 20.595], [9.72, 0.123, 23.861], [9.073, 0.299, 19.596], [8.246, 3.621, 22.469], [9.725, 8.616, 20.231], [8.356, 1.708, 17.315], [4.466, 0.125, 23.859], [5.719, 0.124, 22.274], [8.248, 0.122, 22.473], [2.892, 2.12, 18.72], [5.719, 7.123, 22.272], [4.467, 7.127, 23.856], [4.469, 3.626, 23.86], [10.866, 3.675, 20.204], [4.331, 8.606, 20.357], [4.356, 1.956, 20.227], [1.883, 5.379, 22.753], [0.658, -0.046, 19.924], [6.917, 5.234, 20.526], [7.133, 5.373, 22.758], [8.247, 7.125, 22.471], [5.719, 3.624, 22.276], [10.97, 0.125, 22.273], [1.667, 8.721, 20.536], [11.016, 5.378, 24.226], [9.135, 7.24, 16.254], [0.95, 9.322, 18.175], [8.281, 9.051, 17.597], [2.997, 7.129, 22.465], [2.998, 0.128, 22.467], [6.847, 9.174, 20.5], [7.132, 1.871, 22.759], [4.749, 9.731, 16.145], [1.88, 8.879, 22.754], [1.686, 5.368, 20.678], [5.118, 0.022, 20.072], [11.011, 8.879, 24.228], [1.883, 1.877, 22.756], [3.322, 1.878, 24.285], [1.787, 3.93, 18.766], [2.848, 9.107, 16.611], [9.711, 5.42, 20.236], [5.504, 7.977, 15.805], [5.758, 8.874, 24.226], [9.72, 3.622, 23.856], [5.764, 1.874, 24.233], [5.765, 5.378, 24.232], [8.568, 8.874, 24.292], [2.998, 3.627, 22.469], [4.336, 5.486, 20.5], [8.276, 5.24, 18.797], [10.969, 3.623, 22.27], [3.027, 8.694, 18.686], [5.929, 2.054, 12.971], [7.68, 2.089, 13.205], [4.876, 6.773, 18.283], [3.005, 5.23, 19.285], [4.143, 3.919, 18.62], [10.756, 8.187, 15.77], [8.236, 8.923, 19.372], [0.277, 4.449, 15.762], [10.636, 2.731, 15.326], [7.308, 6.035, 16.897], [7.553, 7.197, 19.282], [1.053, 9.596, 16.357], [6.124, 2.841, 15.373], [8.016, 1.695, 19.334], [10.139, 2.092, 16.922], [4.542, 5.346, 15.903], [9.09, 3.079, 19.562], [2.656, 9.365, 11.011], [10.029, 0.54, 11.339], [8.336, 8.959, 12.426], [0.429, 9.735, 12.032], [6.781, 3.598, 18.482], [4.737, 7.566, 12.036], [4.281, 0.931, 14.741], [2.864, 0.14, 19.374], [5.598, 6.49, 16.69], [8.564, 1.32, 11.95], [4.163, 1.566, 17.288], [2.224, 6.743, 18.699], [1.15, 8.326, 10.982], [8.222, -0.127, 16.342], [1.53, 0.246, 15.059], [8.022, 0.626, 14.277], [2.031, 7.038, 11.836], [9.732, 5.694, 15.194], [2.76, 0.345, 13.873]]}, "run_times": ["melt and quench of 2 cells with the learned potential PET-MAD, 64 runs (180 atoms): 3,212 to 9,440 s each on 4 vCPUs (AMD EPYC, Intel Xeon).", "r²SCAN relaxation, 128 runs (180 atoms): 86 to 940 s each on 16 vCPUs (AMD EPYC, Intel Xeon).", "HSE06 single point, 4 runs (180 atoms): 495 to 1,134 s each on 16 vCPUs (AMD EPYC)."]}